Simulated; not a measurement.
{"formula": "ScNiRuIn", "space_group": "F-43m", "property": "relaxed structure and formation energy", "method": {"name": "r²SCAN", "program": "dft", "known_error": "On alloys and other crystals with few anions or none in our tests, it missed measured formation enthalpies by 0.05 eV per atom and volumes by 1.5% on average. Its competing phases and elements may have used any of our builds. Put on one zero, their energies agreed within 0.13 meV per atom in nine of ten, but about one magnetic run in fifty ended in another state."}, "notes": ["A learned potential took the relaxation's first steps, and DFT finished it. No distortion of lower symmetry was looked for, except any that an order of spins or orbitals brings, so the crystal may be unstable against one.", "The hull is built from a list of measured and predicted phases of these elements, in the same method. Most of those were relaxed by a learned potential and then loosely by DFT, which in a few left the potential's cell as it was.", "In our tests the cohesive energies of 22 transition metals missed by 0.4 eV per atom on average, and a compound carries its elements' errors in proportion.", "The states at the Fermi level are averaged over about 0.1 eV.", "Our list of phases has no other structure of this formula, so none was compared."], "values": {"formation_energy_eV_per_atom": -0.419, "energy_above_hull_meV_per_atom": 15, "cohesive_energy_eV_per_atom": 4.76, "band_gap_eV": 0.0, "states_at_fermi_level_per_eV_per_atom": 0.3, "unenhanced_sommerfeld_coefficient_mJ_per_K2_per_mol_of_atoms": 0.7, "density_g_per_cm3": 8.42, "volume_Å3_per_atom": 15.75, "magnetic_order": "none", "dimensions_of_bonding": 3, "is_polar": false, "nearest_neighbours_Å": {"Ni–In": 2.73, "Sc–Ni": 2.73, "Sc–Ru": 2.73}, "neighbours": {"Sc": "4 Ni at 2.73 Å, 4 Ru at 2.73 Å and 6 In at 3.16 Å", "Ni": "4 Sc at 2.73 Å, 4 In at 2.73 Å and 6 Ru at 3.16 Å", "Ru": "4 Sc at 2.73 Å, 4 In at 2.73 Å and 6 Ni at 3.16 Å", "In": "4 Ni at 2.73 Å, 4 Ru at 2.73 Å and 6 Sc at 3.16 Å"}, "lowest_mixture_of_other_formulas": [{"formula": "ScNi4In", "space_group": "F-43m", "share_of_atoms": 0.375, "formation_energy_eV_per_atom": -0.4, "structure_is_from": "the Materials Project"}, {"formula": "Sc3Ru2In", "space_group": "P4/mmm", "share_of_atoms": 0.26, "formation_energy_eV_per_atom": -0.643, "structure_is_from": "OQMD"}, {"formula": "RuIn3", "space_group": "P4_2/mnm", "share_of_atoms": 0.192, "formation_energy_eV_per_atom": -0.243, "structure_is_from": "the Materials Project"}, {"formula": "ScRu2", "space_group": "P6_3/mmc", "share_of_atoms": 0.173, "formation_energy_eV_per_atom": -0.404, "structure_is_from": "the Materials Project"}], "energy_above_that_mixture_meV_per_atom": 15}, "structure": {"cell": {"a": 6.316}, "sites": [["Sc", "4a", 0, 0, 0], ["Ni", "4c", 0.25, 0.25, 0.25], ["Ru", "4d", 0.75, 0.75, 0.75], ["In", "4b", 0.5, 0.5, 0.5]], "relaxed_in": "r²SCAN", "before_relaxation": {"source": "a calculated one from the Open Quantum Materials Database", "space_group": "F-43m", "cell": {"a": 6.401}, "sites": [["Sc", "4a", 0, 0, 0], ["Ni", "4c", 0.25, 0.25, 0.25], ["Ru", "4d", 0.75, 0.75, 0.75], ["In", "4b", 0.5, 0.5, 0.5]]}}, "notes_on_the_results": {"notes": ["The formation energy is relative to hcp Sc (ferromagnetic in r²SCAN, unlike the real metal; the moments lower that metal by about 40 meV per Sc atom), ferromagnetic fcc Ni, hcp Ru and tetragonal In.", "No lower state came from starting with parallel or opposed spins.", "Its electrons could fill whole bands, but these overlap the next by at least 1.15 eV."]}, "run_times": {"relaxation_and_ground_state": ["The learned potential PET-OMat, first guess at the structure, which DFT may not use (4 atoms): 12 s on 4 vCPUs (AMD EPYC).", "r²SCAN single point, 7 runs: from 5 s (4 atoms, 8×8×8 k-mesh, light settings) to 16 s (8 atoms, 256 k-points, spin-polarised, light settings) on 4 vCPUs (AMD EPYC), summing to 59 s.", "r²SCAN relaxation, 2 runs (4 atoms): 7 s (9×9×9 k-mesh, 5 steps) and 16 s (15×15×15 k-mesh, 4 steps) on 4 vCPUs (AMD EPYC).", "r²SCAN single point with band energies (4 atoms, 9×9×9 k-mesh, bands at 132 k-points): 7 s on 4 vCPUs (AMD EPYC).", "Together these used 6.7 vCPU-minutes."]}}